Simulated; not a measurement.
{"formula": "ZnFe2(PO4)2", "space_group": "C2/c", "property": "orbital make-up of the electronic states", "method": {"name": "r²SCAN+U (U = 2.5 eV on Fe), with Löwdin's projections of the states", "program": "our DFT code", "known_error": "In our tests on eleven compounds of Cr to Ni, VASP's U, which acts on other orbitals than our DFT code's, gave the d states 1 to 9 points more of the valence edge, in one made the lowest empty state another band's, and moved the d states' centre up by up to 0.4 eV and the anion's p down by up to 0.6 in the five where those were compared, while another choice of orbitals often changes a share by 10 to 60% of itself."}, "notes": ["Our DFT code projects the states on free atoms' orbitals, made orthogonal by Löwdin's method, and our own script averages over energy, so counts and shares are approximate.", "A shell's centre is the mean energy of the middle 80% of its filled states, over all its element's atoms, and its marks are the means around their 10% and 90% points. Its count includes its share of the bonds, so a formally empty shell has one too.", "What a shell has below the lowest energy that is counted, as in the 2s bands of N, O and F, is left out, so its count can be short.", "In our tests against measurement (in arXiv:1505.05245 and arXiv:2007.11150), r²SCAN put the d states of Zn and Cd 1.6 to 3.2 eV too high.", "Energies are from the valence-band top, and states are counted down to −12 eV, or −17 for Zn 3d. A shell may have gaps between its marks, so its centre is a mean and needn't be a level. Weight in a distant band can pull a mark far out, and the centre too.", "The U lowers the filled states of the shell that it acts on and raises the empty ones, so these figures depend on its size.", "The shares of the highest filled and the lowest empty state are means over any states that are degenerate with them. Those within 0.3 eV can differ, since a flatter band nearby can outweigh that state.", "The rest of the states lies in shells that aren't named, such as most elements' outer s, or in no orbital, as between the atoms. At the lowest empty state it is so large that the named shells are a poor description. Most metals' empty p shells aren't projected on, so their neighbours' counts and shares take in part of that weight.", "The remaining notes are on the crystal's structure and ground state.", "In our tests on oxides, the gap in r²SCAN with a U missed measured ones by 0.5 eV on average, and was about as often too wide as too narrow.", "r²SCAN+U can choose the wrong magnetic order, or give one to a crystal that really has none."], "caution": "The crystal's structure or ground state is in some doubt; see the notes after the results.", "structure": {"cell": {"a": 16.097, "b": 4.821, "c": 17.032, "beta": 117.88}, "sites": [["Zn", "8f", 0.2383, 0.0714, 0.1621], ["Fe", "4a", 0, 0, 0], ["Fe", "4e", 0, 0.6913, 0.25], ["Fe", "8f", 0.1245, 0.4447, 0.9609], ["P", "8f", 0.1008, 0.4753, 0.6345], ["P", "8f", 0.1604, 0.0566, 0.3811], ["O", "8f", 0.0126, 0.4806, 0.6485], ["O", "8f", 0.0748, 0.3409, 0.0519], ["O", "8f", 0.1062, 0.0504, 0.7864], ["O", "8f", 0.1098, 0.0071, 0.4378], ["O", "8f", 0.1199, 0.1792, 0.6129], ["O", "8f", 0.1784, 0.3746, 0.3821], ["O", "8f", 0.1883, 0.403, 0.2133], ["O", "8f", 0.2444, 0.3996, 0.077]], "relaxed_in": "r²SCAN+U (U = 2.5 eV on Fe)", "starting_structure": "a calculated one from the Materials Project"}, "values": {"filled_shells": {"Zn 3d": {"electrons_per_atom": 10.0, "centre_eV": -5.94, "lower_mark_eV": -7.2, "upper_mark_eV": -4.2}, "Fe 3d": {"electrons_per_atom": 6.2, "centre_eV": -3.56, "lower_mark_eV": -6.4, "upper_mark_eV": -0.6}, "P 3p": {"electrons_per_atom": 1.0, "centre_eV": -6.98, "lower_mark_eV": -8.2, "upper_mark_eV": -4.0}, "O 2p": {"electrons_per_atom": 5.1, "centre_eV": -4.79, "lower_mark_eV": -8.3, "upper_mark_eV": -2.2}}, "shares_within_0.3_eV_of_the_valence_band_top_percent": {"Fe 3d": 91, "O 2p": 7, "the rest": 2}, "shares_within_0.3_eV_of_the_conduction_band_bottom_percent": {"Fe 3d": 73, "O 2p": 4, "P 3p": 1, "the rest": 21}, "shares_of_the_highest_filled_state_percent": {"Fe 3d": 91, "O 2p": 7, "the rest": 2}, "shares_of_the_lowest_empty_state_percent": {"Fe 3d": 30, "O 2p": 2, "P 3p": 1, "the rest": 67}}, "ground_state": {"method": "r²SCAN+U", "program": "our DFT code", "energy_above_hull_meV_per_atom": 37, "magnetic_order": "antiferromagnetic"}, "notes_on_the_results": {"notes": ["The remaining notes are on the crystal's structure and ground state.", "The crystal's relaxation began in space group C2 with 52 atoms in the primitive cell, and ended within 0.03 Å of the higher symmetry of space group C2/c.", "The electrons with a U may settle in several states, and this is the lowest that a search found in this cell."]}, "run_times": {"this_property": ["Our DFT code, r²SCAN+U single point with density of states (104 atoms, 3×3×3 k-mesh, 168-point k-mesh for the density of states, spin-polarised): 89 min on 16 vCPUs (AMD EPYC)."]}}